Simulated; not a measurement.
{"formula": "Na2TlYBr6", "space_group": "R3", "property": "Bader charges", "method": {"name": "r²SCAN+rVV10, with Bader's analysis of the density", "program": "our DFT code", "known_error": "In our tests on over 100 crystals, our DFT code's and VASP's mean charges of an element differed by 0.01 e in the median, and by about 0.3 e at most, in perchlorates, where our DFT code's match a calculation with all the electrons."}, "notes": ["A Bader charge is not an oxidation state: in a salt it's usually smaller, and in an alloy it also counts how the atoms share the space.", "Our own script averages the atoms' charges, and gives any maximum of the density on a bond between two like atoms of a non-metal or metalloid to those atoms.", "The values leave out spin–orbit coupling.", "The remaining notes are on the crystal's structure and ground state.", "The gap of a halide in r²SCAN+rVV10 is typically 25 to 35% too narrow, by our tests.", "With spin–orbit coupling a gap in r²SCAN+rVV10 is usually too narrow, so it needn't be nearer the real one than the gap without."], "structure": {"cell": {"a": 7.424, "c": 20.285}, "sites": [["Na", "3a", 0, 0, 0], ["Na", "3a", 0, 0, 0.4826], ["Tl", "3a", 0, 0, 0.1951], ["Y", "3a", 0, 0, 0.6744], ["Br", "9b", 0.0062, 0.3237, 0.7468], ["Br", "9b", 0.0171, 0.6106, 0.2528]], "relaxed_in": "r²SCAN+rVV10", "starting_structure": "a calculated one from the Alexandria database"}, "values": {"mean_charges_e": {"Na": 0.88, "Tl": 0.71, "Y": 2.1, "Br": -0.76}, "mean_basin_volumes_Å3": {"Na": 9.6, "Tl": 32.9, "Y": 14.9, "Br": 41.9}}, "ground_state": {"method": "r²SCAN+rVV10", "program": "our DFT code", "energy_above_hull_meV_per_atom": 33, "magnetic_order": "none"}, "run_times": {"this_property": ["Our DFT code, r²SCAN+rVV10 single point with Bader charges (10 atoms, 5×5×5 k-mesh): 92 s on 4 vCPUs (Intel Xeon)."]}}